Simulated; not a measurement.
{"formula": "LaScS3", "space_group": "Pnma", "property": "phonon spectrum", "method": {"name": "harmonic phonons by finite displacements in r²SCAN", "program": "The DFT code for the forces and phonopy 4.13 for the interpolation, with our own scripts for the force constants and sums", "known_error": "In our tests of r²SCAN on insulators without moments, the highest optical frequency at Γ, without any longitudinal shift, was typically 1.3% from the measured one (91 crystals) and the entropy at 298 K 1.2% (62), with nine in ten within about 6 and 4%, but one soft polar mode was 30% too low."}, "notes": ["The force constants are from frozen waves at 8 distinct wavevectors, on a superlattice that is at least 13 Å across.", "The LO–TO splitting is from Born charges and ε∞ found by perturbation theory with r²SCAN.", "The optical frequencies at Γ are without the shift of the longitudinal modes.", "The sums over the modes are given whether or not the crystal survives to each temperature, and leave out anharmonicity and thermal expansion.", "An instability between the calculated wavevectors could be missed, as could a weak one to a uniform strain.", "The Debye temperature is that of a Debye spectrum with the same mean frequency, and can lie far from the usual one, which rests on the sound waves.", "The dispersion's lines are in the reciprocal axes of the conventional cell, and run from Γ up to the wave that doubles the primitive cell. A point with * is interpolated, which is least sure for the lowest branches, and can make a real mode imaginary. At ζ = 0 the longitudinal modes have their shift for that direction.", "Wavevectors q are in the reciprocal axes of the conventional cell.", "The remaining notes are on the crystal's structure and ground state.", "The gap in r²SCAN is typically 20 to 30% too narrow, by our tests."], "structure": {"cell": {"a": 7.205, "b": 9.639, "c": 6.588}, "sites": [["La", "4c", 0.0929, 0.25, 0.4677], ["Sc", "4a", 0, 0, 0], ["S", "4c", 0.468, 0.25, 0.6172], ["S", "8d", 0.1897, 0.558, 0.6825]], "relaxed_in": "r²SCAN", "starting_structure": "a calculated one from the Materials Project"}, "values": {"has_imaginary_modes": false, "highest_frequency_cm-1": 388, "optical_frequencies_at_gamma_cm-1": [55, 74, 81, 82, 84, 86, 93, 98, 108, 110, 114, 115, 117, 132, 143, 150, 153, 153, 162, 164, 165, 168, 172, 175, 176, 185, 185, 197, 202, 203, 206, 211, 220, 223, 238, 246, 248, 252, 252, 254, 265, 269, 273, 274, 278, 278, 285, 287, 288, 291, 302, 307, 311, 315, 337, 340, 357], "highest_longitudinal_frequency_at_gamma_cm-1": 388, "frequencies_at_zone_boundary_cm-1": {"q = (0, 1/2, 0)": [43, 43, 56, 56, 66, 66, 80, 80, 93, 93, 94, 94, 115, 115, 124, 124, 143, 143, 153, 153, 162, 162, 167, 167, 171, 171, 177, 177, 195, 195, 200, 200, 216, 216, 216, 216, 224, 224, 246, 246, 256, 256, 261, 261, 266, 266, 273, 273, 280, 280, 288, 288, 290, 290, 296, 296, 358, 358, 375, 375], "q = (0, 1/2, 1/2)": [45, 45, 61, 61, 70, 70, 71, 71, 77, 77, 87, 87, 143, 143, 144, 144, 153, 153, 154, 154, 167, 167, 170, 170, 179, 179, 183, 183, 186, 186, 203, 203, 212, 212, 213, 213, 229, 229, 230, 230, 240, 240, 240, 240, 263, 263, 277, 277, 286, 286, 289, 289, 300, 300, 303, 303, 364, 364, 369, 369], "q = (0, 0, 1/2)": [49, 49, 58, 58, 63, 63, 74, 74, 81, 81, 98, 98, 118, 118, 147, 147, 147, 147, 151, 151, 158, 158, 168, 168, 180, 180, 187, 187, 195, 195, 199, 199, 200, 200, 215, 215, 226, 226, 232, 232, 239, 239, 250, 250, 273, 273, 284, 284, 284, 284, 295, 295, 300, 300, 310, 310, 355, 355, 357, 357], "q = (1/2, 0, 1/2)": [50, 50, 57, 57, 70, 70, 79, 79, 79, 79, 103, 103, 111, 111, 126, 126, 132, 132, 150, 150, 157, 157, 161, 161, 171, 171, 181, 181, 186, 186, 202, 202, 212, 212, 213, 213, 226, 226, 234, 234, 258, 258, 270, 270, 271, 271, 280, 280, 287, 287, 296, 296, 312, 312, 313, 313, 330, 330, 347, 347], "q = (1/2, 1/2, 0)": [53, 53, 53, 53, 76, 76, 76, 76, 90, 90, 90, 90, 135, 135, 135, 135, 157, 157, 157, 157, 162, 162, 162, 162, 181, 181, 181, 181, 193, 193, 193, 193, 220, 220, 220, 220, 229, 229, 229, 229, 241, 241, 241, 241, 276, 276, 276, 276, 284, 284, 284, 284, 295, 295, 295, 295, 373, 373, 373, 373], "q = (1/2, 1/2, 1/2)": [57, 57, 57, 57, 68, 68, 68, 68, 87, 87, 87, 87, 129, 129, 129, 129, 147, 147, 147, 147, 158, 158, 158, 158, 181, 181, 181, 181, 195, 195, 195, 195, 220, 220, 220, 220, 228, 228, 228, 228, 246, 246, 246, 246, 277, 277, 277, 277, 292, 292, 292, 292, 299, 299, 299, 299, 355, 355, 355, 355], "q = (1/2, 0, 0)": [61, 61, 64, 64, 71, 71, 82, 82, 86, 86, 93, 93, 104, 104, 141, 141, 148, 148, 155, 155, 161, 161, 162, 162, 179, 179, 180, 180, 183, 183, 201, 201, 207, 207, 222, 222, 230, 230, 231, 231, 245, 245, 256, 256, 274, 274, 280, 280, 284, 284, 287, 287, 303, 303, 310, 310, 358, 358, 365, 365]}, "dispersion_cm-1": {"(ζ, 0, 0)": {"ζ = 0": [0, 0, 0, 55, 74, 81, 82, 84, 86, 93, 98, 108, 110, 114, 115, 117, 132, 143, 150, 153, 160, 162, 164, 165, 168, 172, 175, 180, 185, 185, 197, 202, 203, 206, 212, 223, 238, 246, 248, 252, 252, 254, 265, 266, 269, 273, 274, 278, 279, 285, 287, 291, 302, 307, 311, 315, 337, 340, 357, 378], "ζ = 1/4*": [35, 39, 60, 63, 76, 77, 78, 81, 82, 85, 94, 108, 108, 110, 124, 132, 133, 146, 148, 154, 159, 159, 160, 166, 171, 177, 182, 183, 185, 192, 198, 201, 202, 209, 210, 224, 234, 239, 243, 243, 246, 248, 263, 263, 271, 272, 274, 282, 282, 283, 288, 290, 296, 308, 311, 311, 347, 349, 360, 375], "ζ = 1/2": [61, 61, 64, 64, 71, 71, 82, 82, 86, 86, 93, 93, 104, 104, 141, 141, 148, 148, 155, 155, 161, 161, 162, 162, 179, 179, 180, 180, 183, 183, 201, 201, 207, 207, 222, 222, 230, 230, 231, 231, 245, 245, 256, 256, 274, 274, 280, 280, 284, 284, 287, 287, 303, 303, 310, 310, 358, 358, 365, 365]}, "(0, ζ, 0)": {"ζ = 0": [0, 0, 0, 55, 74, 81, 82, 84, 86, 93, 98, 108, 110, 115, 117, 127, 132, 143, 150, 153, 153, 162, 164, 165, 168, 172, 175, 176, 185, 192, 197, 203, 206, 211, 220, 223, 228, 238, 246, 252, 252, 254, 260, 265, 269, 273, 274, 278, 278, 285, 287, 288, 291, 302, 307, 315, 337, 340, 357, 388], "ζ = 1/4*": [23, 30, 45, 54, 74, 75, 75, 82, 89, 91, 96, 104, 114, 114, 118, 131, 136, 149, 149, 154, 160, 161, 163, 165, 167, 173, 174, 176, 184, 194, 201, 203, 205, 213, 221, 221, 227, 237, 247, 248, 250, 257, 263, 265, 265, 272, 273, 275, 276, 285, 286, 287, 292, 297, 300, 300, 346, 357, 360, 385], "ζ = 1/2": [43, 43, 56, 56, 66, 66, 80, 80, 93, 93, 94, 94, 115, 115, 124, 124, 143, 143, 153, 153, 162, 162, 167, 167, 171, 171, 177, 177, 195, 195, 200, 200, 216, 216, 216, 216, 224, 224, 246, 246, 256, 256, 261, 261, 266, 266, 273, 273, 280, 280, 288, 288, 290, 290, 296, 296, 358, 358, 375, 375]}, "(0, 0, ζ)": {"ζ = 0": [0, 0, 0, 55, 74, 81, 82, 85, 86, 93, 98, 108, 110, 114, 117, 124, 132, 143, 150, 153, 153, 162, 164, 166, 172, 175, 176, 185, 185, 187, 197, 202, 206, 211, 220, 223, 230, 238, 246, 248, 252, 254, 259, 265, 269, 274, 275, 278, 278, 285, 288, 291, 296, 307, 311, 315, 337, 340, 357, 369], "ζ = 1/4*": [33, 38, 55, 59, 64, 75, 78, 78, 81, 87, 90, 109, 112, 118, 123, 128, 143, 144, 149, 155, 160, 166, 166, 168, 168, 175, 179, 186, 188, 193, 199, 205, 207, 208, 220, 224, 225, 230, 236, 241, 244, 247, 249, 256, 271, 272, 278, 285, 285, 286, 289, 295, 296, 308, 308, 311, 343, 348, 359, 365], "ζ = 1/2": [49, 49, 58, 58, 63, 63, 74, 74, 81, 81, 98, 98, 118, 118, 147, 147, 147, 147, 151, 151, 158, 158, 168, 168, 180, 180, 187, 187, 195, 195, 199, 199, 200, 200, 215, 215, 226, 226, 232, 232, 239, 239, 250, 250, 273, 273, 284, 284, 284, 284, 295, 295, 300, 300, 310, 310, 355, 355, 357, 357]}}, "density_of_states": {"bin_width_cm-1": 20, "percent_of_modes": [0, 0, 4, 9, 6, 2, 5, 9, 9, 7, 7, 8, 6, 6, 11, 4, 0, 3, 3, 0]}, "mean_frequency_cm-1": 196, "mean_frequency_by_element_cm-1": {"La": 100, "Sc": 216, "S": 222}, "debye_temperature_of_the_mean_frequency_K": 377, "widest_gap_cm-1": 15, "branch_groups": [{"branches": 56, "range_cm-1": [0, 315], "kinetic_energy_percent": {"S": 59, "La": 21, "Sc": 20}}, {"branches": 4, "range_cm-1": [330, 388], "kinetic_energy_percent": {"S": 79, "Sc": 19}}], "zero_point_energy_meV_per_atom": 36.5, "vibrational_free_energy_meV_per_atom": {"50 K": 36, "100 K": 33, "200 K": 16, "298 K": -10, "600 K": -135, "1000 K": -358}, "vibrational_entropy_J_per_K_mol_atoms": {"50 K": 2.9, "100 K": 9.5, "200 K": 21.7, "298 K": 30.5, "600 K": 47.1, "1000 K": 59.7}, "isochoric_heat_capacity_J_per_K_mol_atoms": {"50 K": 5.8, "100 K": 13.7, "200 K": 20.8, "298 K": 22.9, "600 K": 24.4, "1000 K": 24.7}, "isochoric_specific_heat_at_298_K_J_per_g_K": 0.409, "mean_on_site_force_constant_N_per_m": {"La": 106, "Sc": 139, "S": 104}, "rms_displacement_along_one_axis_at_298_K_Å": {"La": 0.098, "Sc": 0.086, "S": 0.096}, "rms_displacement_along_one_axis_at_0_K_Å": {"La": 0.039, "Sc": 0.046, "S": 0.053}, "rms_displacement_by_axis_at_298_K_Å": {"La": {"a": 0.085, "b": 0.101, "c": 0.106}, "Sc": {"a": 0.085, "b": 0.083, "c": 0.09}, "S": {"a": 0.092, "b": 0.096, "c": 0.1}}}, "ground_state": {"method": "r²SCAN", "program": "dft", "energy_above_hull_meV_per_atom": 0, "magnetic_order": "none"}, "notes_on_the_results": {"notes": ["The zone's boundary is listed only where a wave doubles the cell. The softest mode there has 58% of its kinetic energy on La, 29% on S and 13% on Sc, and moves the atoms mostly along c. La moves furthest."]}, "run_times": {"this_property": ["r²SCAN single point (20 atoms, 64 k-points): 29 s on 4 vCPUs (AMD EPYC).", "r²SCAN single point, 80 runs: from 19 s (20 atoms, 64 k-points) to 55 s (40 atoms, 32 k-points) on 16 vCPUs (AMD EPYC), summing to 47 min.", "r²SCAN DFPT permittivity and Born charges with their ground state (20 atoms, 36 k-points, further k-points of its own for the field's response): 4 s on one H100 GPU.", "phonopy, phonon spectrum and thermal properties from given force constants (20 atoms): 6 s on 4 vCPUs (Intel Xeon).", "phonopy, phonon density of states from given force constants (20 atoms): 2 s on 4 vCPUs (Intel Xeon).", "phonopy, phonon dispersion from given force constants (20 atoms): 2 s on 4 vCPUs (Intel Xeon).", "Together these used 13 vCPU-hours and 4 s of an H100."]}}